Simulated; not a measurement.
{"series": "The ions of Ga(OiPr)ₙ, in the gas", "what_changes": "the number of OiPr ligands, n", "about": "These values are gathered from the members' own records, and the series may have further members that aren't given here. A pair of members is compared in the methods that have both. The methods disagree on it if two put it in opposite orders, each by more than any stated margin, and it's otherwise too close to tell if one is within that margin. Signs are counted likewise. A percentage is null where the mean size is within the margin. Agreement between methods doesn't show that they're right.", "quantities": [{"quantity": "the vertical ionisation energy, in eV", "methods_and_checks": ["Single points in PySCF, in a triple-zeta basis with diffuse functions (quadruple zeta for CCSD(T)), on ωB97X-D3(BJ) structures, with a shared spin–orbit shift and, unless the value is vertical, zero-point energy. A member may never have been made. The check that follows covers only the members that are marked as within it. On 58 measured vertical ionisation energies of main-group molecules (all closed-shell, and mostly halides, hydrides and organics), ωB97M-V is off by a mean of 0.14 eV (1.3%), which passes the limit of 3% that was set beforehand, as do its trends."], "members": [{"member": "Ga(OiPr)", "ωB97M-V": 9.1, "PBE0-D3(BJ)": 8.87, "r²SCAN-D4": 8.81, "B2GP-PLYP-D3(BJ)": 9.14, "CCSD(T)": 9.22}, {"member": "Ga(OiPr)2", "ωB97M-V": 7.86, "PBE0-D3(BJ)": 7.7, "r²SCAN-D4": 7.6, "B2GP-PLYP-D3(BJ)": 7.66}], "agreement": {"margin": 0.05, "all methods": {"on_each_member's_sign": {"agree": 2, "disagree": 0}, "on_each_pair's_order": {"agree": 1, "disagree": 0}}, "PBE0-D3(BJ) against ωB97M-V": {"on_each_member's_sign": {"agree": 2, "disagree": 0}, "on_each_pair's_order": {"agree": 1, "disagree": 0}, "mean_difference": -0.195, "mean_absolute_difference_as_percent_of_the_mean_size": 2.3, "mean_absolute_difference_in_changes_between_members_as_percent_of_their_mean_size": 5.6}, "r²SCAN-D4 against ωB97M-V": {"on_each_member's_sign": {"agree": 2, "disagree": 0}, "on_each_pair's_order": {"agree": 1, "disagree": 0}, "mean_difference": -0.275, "mean_absolute_difference_as_percent_of_the_mean_size": 3.2, "mean_absolute_difference_in_changes_between_members_as_percent_of_their_mean_size": 2.4}, "B2GP-PLYP-D3(BJ) against ωB97M-V": {"on_each_member's_sign": {"agree": 2, "disagree": 0}, "on_each_pair's_order": {"agree": 1, "disagree": 0}, "mean_difference": -0.08, "mean_absolute_difference_as_percent_of_the_mean_size": 1.4, "mean_absolute_difference_in_changes_between_members_as_percent_of_their_mean_size": 19.4}}}, {"quantity": "the adiabatic ionisation energy, in eV", "methods_and_checks": ["Single points in PySCF, in a triple-zeta basis with diffuse functions (quadruple zeta for CCSD(T)), on ωB97X-D3(BJ) structures, with a shared spin–orbit shift and, unless the value is vertical, zero-point energy. A member may never have been made. Each ion has the lowest form that any start reached. Other isomers weren't searched for, and may lie lower. The check that follows covers only the members that are marked as within it. On 34 measured adiabatic ionisation energies of main-group molecules (mostly small hydrides, halides and alkyls, and none of Ga, In, Sn or Zn), ωB97M-V is off by a mean of 0.16 eV (1.6%), which passes the limit of 3% that was set beforehand, as do its trends."], "members": [{"member": "Ga(OiPr)", "ωB97M-V": 8.85, "PBE0-D3(BJ)": 8.65, "r²SCAN-D4": 8.61, "B2GP-PLYP-D3(BJ)": 8.87, "CCSD(T)": 8.97}, {"member": "Ga(OiPr)2", "ωB97M-V": 6.8, "PBE0-D3(BJ)": 6.81, "r²SCAN-D4": 6.84, "B2GP-PLYP-D3(BJ)": 6.79}], "agreement": {"margin": 0.05, "all methods": {"on_each_member's_sign": {"agree": 2, "disagree": 0}, "on_each_pair's_order": {"agree": 1, "disagree": 0}}, "PBE0-D3(BJ) against ωB97M-V": {"on_each_member's_sign": {"agree": 2, "disagree": 0}, "on_each_pair's_order": {"agree": 1, "disagree": 0}, "mean_difference": -0.095, "mean_absolute_difference_as_percent_of_the_mean_size": 1.3, "mean_absolute_difference_in_changes_between_members_as_percent_of_their_mean_size": 10.2}, "r²SCAN-D4 against ωB97M-V": {"on_each_member's_sign": {"agree": 2, "disagree": 0}, "on_each_pair's_order": {"agree": 1, "disagree": 0}, "mean_difference": -0.1, "mean_absolute_difference_as_percent_of_the_mean_size": 1.8, "mean_absolute_difference_in_changes_between_members_as_percent_of_their_mean_size": 13.7}, "B2GP-PLYP-D3(BJ) against ωB97M-V": {"on_each_member's_sign": {"agree": 2, "disagree": 0}, "on_each_pair's_order": {"agree": 1, "disagree": 0}, "mean_difference": 0.005, "mean_absolute_difference_as_percent_of_the_mean_size": 0.2, "mean_absolute_difference_in_changes_between_members_as_percent_of_their_mean_size": 1.5}}}, {"quantity": "the peak of the total cross section for ionisation by electrons, in Å²", "methods_and_checks": ["The binary-encounter-Bethe (BEB) model, on PySCF's Hartree–Fock orbitals with its threshold moved to DFT's ionisation energy, or on G₀W₀'s levels from ωB97X-D3(BJ). Both have core potentials beyond Ne. On 13 measured peak cross sections of main-group molecules (etchants, CO2 and halides of Si, Ga, Ge and Sn), BEB on Hartree–Fock's levels is off by a mean of 1.54 Å² (20.6%), and it misses the limits that were set beforehand (20% in values, 50% in their differences, and 85% of those with the right sign). On those 13, BEB on G₀W₀'s levels is off by 22.7%, and misses the limits too. On 7 more (alcohols, oxides of nitrogen and C2H2), which are too few to judge, the two are off by 12.5% and 20.6%, or 16.1% and 19.5% with a rough value for SiMe4."], "members": [{"member": "Ga(OiPr)", "BEB on Hartree–Fock's levels": 12.4, "BEB on G₀W₀'s levels": 13.8}, {"member": "Ga(OiPr)2", "BEB on Hartree–Fock's levels": 21.2, "BEB on G₀W₀'s levels": 24.2}], "agreement": {"BEB on G₀W₀'s levels against BEB on Hartree–Fock's levels": {"on_each_member's_sign": {"agree": 2, "disagree": 0}, "on_each_pair's_order": {"agree": 1, "disagree": 0}, "mean_difference": 2.2, "mean_absolute_difference_as_percent_of_the_mean_size": 13.1, "mean_absolute_difference_in_changes_between_members_as_percent_of_their_mean_size": 18.2}}}, {"quantity": "the mean static electronic polarisability, in Å³", "methods_and_checks": ["ωB97M-V without its VV10 term, in PySCF, with all electrons in x2c-TZVPPall and diffuse functions. The polarisability is the electronic part alone, from the dipole in small static fields. The check that follows covers only the members that are marked as within it. On 16 measured polarisabilities (of hydrides, halides, three metallocenes and OsO4), ωB97M-V is off by a mean of 0.31 Å³ (3.6%), which passes the limit of 6% that was set beforehand, as do its trends."], "members": [{"member": "Ga(OiPr)", "ωB97M-V": 11.3}, {"member": "Ga(OiPr)2", "ωB97M-V": 17.8}]}]}